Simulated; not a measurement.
{"formula": "MgCdSe2", "space_group": "P-4m2", "property": "lattice thermal conductivity", "of": {"temperature_K": 300}, "method": {"name": "the phonons' Boltzmann equation with three-phonon, four-phonon and isotope scattering, and wave-like tunnelling between branches, on forces from r²SCAN+rVV10", "program": "The DFT code, phono3py 4.13 and FourPhonon 1.3, with our own scripts for the force constants", "known_error": "In our test of r²SCAN near 300 K on 44 crystals that are bonded in three dimensions, it lay typically 13% above single crystals' measured values and 50% above polycrystals', and one in ten was off by a factor of 2."}, "notes": ["Mg and Cd are ordered here on sites with like surroundings, over which a real sample may mix them at random. The conductivity is the ordered model's. Scattering by disorder is left out, so the disordered alloy's may be several times lower, above all where it mixes unlike masses.", "The conductivity is a mean over directions, for the perfect lattice as it is at 0 K, whether or not that survives to this temperature.", "The force constants were fitted to the forces in 128 randomly displaced supercells, with Born charges found by perturbation theory with r²SCAN.", "The strongest bonds set the cubic forces' share, which says little of a loosely held atom.", "The carriers' medians are weighted by the heat that each mode carries, and that of the free path needn't be the product of the other two. These medians follow whichever modes still carry the heat, so more scattering can raise them.", "Branches are counted from the lowest at each wavevector.", "The phonons' mesh has 3,757 wavevectors, and a listed mode's share of the heat is that of all its equivalent wavevectors together. The modes nearest Γ also stand for the longer waves that the mesh misses, so their shares, and those of the lowest frequencies, depend on the mesh. The four-phonon rates are sampled at random, so the lifetime and share of a mode that is scattered mostly that way can be far off.", "Tunnelling between branches is in the conductivity, and is left out of the shares of the heat and of the medians.", "The grains' walls are taken to scatter every phonon. The values by axis within one grain have the bulk crystal's tunnelling.", "Wavevectors q are in the reciprocal axes of the conventional cell.", "The remaining notes are on the crystal's structure and ground state.", "The gap in r²SCAN+rVV10 is typically 20 to 30% too narrow, by our tests."], "caution": "Some of these results are doubtful; see the notes after them.", "values": {"conductivity_W_per_m_K": 6.9, "conductivity_by_axis_W_per_m_K": {"a": 7.3, "b": 7.3, "c": 6.1}, "isotopically_pure_conductivity_W_per_m_K": 7.1, "conductivity_in_100_nm_grains_W_per_m_K": 3.8, "conductivity_by_axis_within_one_100_nm_grain_W_per_m_K": {"a": 4.2, "b": 4.2, "c": 2.9}, "frequency_below_which_heat_is_carried_in_100_nm_grains_cm-1": {"50%": 48, "90%": 107}, "percent_of_heat_by_the_lowest_three_branches_in_100_nm_grains": 67, "lattice_thermal_diffusivity_mm2_per_s": 4.8, "isochoric_heat_capacity_MJ_per_m3_K": 1.43, "heat_carriers": {"median_free_path_nm": 74, "median_speed_km_per_s": 1.9, "median_lifetime_ps": 39, "percent_of_heat_capacity_that_carries_half_the_heat": 1.6}, "frequency_below_which_heat_is_carried_cm-1": {"50%": 35, "90%": 83}, "percent_of_heat_by_frequency_cm-1": {"0 to 20": 24, "20 to 40": 34, "40 to 60": 20, "60 to 80": 9, "80 to 100": 6, "100 to 120": 2, "over 120": 4}, "percent_of_heat_by_branch": {"1": 23, "2": 34, "3": 23, "4": 10, "5": 8, "6": 1, "7 to 12": 1}, "modes_that_carry_the_most_heat": [{"branch": 3, "at": "q = (1/17, 0, 0)", "equivalent_wavevectors": 4, "frequency_cm-1": 19, "speed_km_per_s": 4.0, "lifetime_ps": 220, "percent_of_heat": 4.2}, {"branch": 3, "at": "q = (1/17, 0, 1/13)", "equivalent_wavevectors": 8, "frequency_cm-1": 28, "speed_km_per_s": 4.2, "lifetime_ps": 79, "percent_of_heat": 2.7}, {"branch": 2, "at": "q = (1/17, 0, 0)", "equivalent_wavevectors": 4, "frequency_cm-1": 11, "speed_km_per_s": 2.3, "lifetime_ps": 360, "percent_of_heat": 2.2}, {"branch": 1, "at": "q = (0, 0, 1/13)", "equivalent_wavevectors": 2, "frequency_cm-1": 9, "speed_km_per_s": 2.2, "lifetime_ps": 850, "percent_of_heat": 2.1}, {"branch": 2, "at": "q = (0, 0, 1/13)", "equivalent_wavevectors": 2, "frequency_cm-1": 9, "speed_km_per_s": 2.2, "lifetime_ps": 850, "percent_of_heat": 2.1}, {"branch": 2, "at": "q = (1/17, 0, 1/13)", "equivalent_wavevectors": 8, "frequency_cm-1": 11, "speed_km_per_s": 1.9, "lifetime_ps": 260, "percent_of_heat": 1.8}, {"branch": 3, "at": "q = (1/17, 1/17, 1/13)", "equivalent_wavevectors": 8, "frequency_cm-1": 31, "speed_km_per_s": 3.7, "lifetime_ps": 69, "percent_of_heat": 1.6}, {"branch": 2, "at": "q = (1/17, 1/17, 0)", "equivalent_wavevectors": 4, "frequency_cm-1": 14, "speed_km_per_s": 2.0, "lifetime_ps": 360, "percent_of_heat": 1.5}], "heat_capacity_weighted_anharmonic_linewidth_percent_of_frequency": 1.2, "cubic_forces_at_classical_thermal_displacements_percent_of_harmonic": 22, "four_phonon_percent_of_heat_carrying_phonons_scattering": 21, "tunnelling_percent_of_conductivity": 1}, "structure": {"cell": {"a": 4.263, "c": 5.982}, "sites": [["Mg", "1a", 0, 0, 0], ["Cd", "1c", 0.5, 0.5, 0.5], ["Se", "2g", 0, 0.5, 0.2389]], "relaxed_in": "r²SCAN+rVV10", "starting_structure": "a calculated one, made by putting other elements into a structure from the Materials Project or the Crystallography Open Database and relaxing it with the learned potential PET-OMat"}, "ground_state": {"method": "r²SCAN+rVV10", "program": "dft", "energy_above_hull_meV_per_atom": 14, "magnetic_order": "none"}, "notes_on_the_results": {"notes": ["The conductivity would be 31% higher without four-phonon scattering, and 3% lower in the relaxation-time approximation.", "Our own correction for the longest sound waves, which phono3py's mesh samples poorly, gives 10% of the conductivity.", "By the fitted force constants, the lowest optical mode at Γ is 59 cm⁻¹, moving the atoms mostly perpendicular to c, with 54% of its kinetic energy on Se, 30% on Cd and 16% on Mg; and the lowest mode of the waves that double the cell, at R, is 34 cm⁻¹, moving the atoms mostly perpendicular to c, with 66% of its kinetic energy on Cd and 34% on Se. Under 40 cm⁻¹ the fit can be off by tens of cm⁻¹, and can hide a weak instability.", "A separate calculation of its harmonic spectrum, by frozen waves, found no imaginary mode at its own wavevectors."]}, "run_times": {"this_property": ["Drawing of randomly displaced supercells: 1 s on 4 vCPUs (AMD EPYC).", "r²SCAN+rVV10 single point, 62 runs: from 8 s (32 atoms, 2×2×2 k-mesh) to 44 s (32 atoms, 3×3×3 k-mesh) on 16 vCPUs (AMD EPYC), summing to 13 min.", "r²SCAN+rVV10 single point, 70 runs: from 10 s (16 atoms, 2×2×2 k-mesh) to 38 s (28 atoms, 2×2×2 k-mesh) on 4 vCPUs, summing to 24 min.", "r²SCAN DFPT permittivity and Born charges with their ground state (4 atoms, 150 k-points, further k-points of its own for the field's response): 29 s on 4 vCPUs (AMD EPYC).", "phono3py and FourPhonon, phonon Boltzmann transport with three-phonon scattering and randomly sampled four-phonon processes, after a fit of force constants to given forces (4 atoms, 3,757 three-phonon q-points): 1.9 min on 16 vCPUs (AMD EPYC).", "Together these used 5.6 vCPU-hours."]}}